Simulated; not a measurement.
{"formula": "In3UBr7", "space_group": "P1", "property": "refractive index and optical absorption", "method": {"name": "r²SCAN+U by independent particles, moved to HSE06's gap, without excitons, local fields, phonons or spin–orbit coupling", "program": "dft", "known_error": "We have no test on magnets, and in our tests on 54 other crystals with direct gaps over 1.2 eV, it missed the refractive index measured below the gap by 3% on average."}, "notes": ["In a magnet one shift for all transitions is crude, and those within an ion's own shell, which colour many such crystals, are missing. With uranium, spin–orbit coupling could lower the edge by anything from almost nothing to about 1.2 eV, and no value from this spectrum is corrected for that. If p, d or f levels of uranium form a band edge, spin–orbit coupling mixes them, which can brighten a weak or forbidden transition, though not one that parity forbids, and can shrink the spread between polarisations. r²SCAN+U misplaces the f levels of uranium, so the transitions from or to them are unreliable.", "Spin–orbit coupling, which is left out, splits a partly filled f shell, and may change the gap and this spectrum markedly.", "The onsets share the error of HSE06's gap. We have no test on such magnets, and in our tests on four magnetic dioxides of actinides HSE06 missed the measured gap by 0.3 eV on average.", "The remaining notes are on the crystal's structure and ground state.", "The ground state's moments on uranium are the spins alone, without the orbital moments that spin–orbit coupling brings. The real moments on uranium, and their order, may be quite different, or they may vanish.", "An order of f orbitals can distort a crystal far more here than it really does.", "In our tests on UO₂, CeO₂ and CeF₃, the gap in r²SCAN+U was about 1 to 3 eV too narrow (against the measured gaps in Chen and Kaltsoyannis, J. Phys. Chem. C 126, 11426, 2022; Lukens et al., Chemical Science, 2023; and Itoh et al., Journal of Luminescence, 2009).", "r²SCAN+U can choose the wrong magnetic order, or give one to a crystal that really has none."], "caution": "Some of these results are doubtful; see the notes after them.", "structure": {"cell": {"a": 7.191, "b": 7.617, "c": 8.222, "alpha": 108.19, "beta": 106.52, "gamma": 99.62}, "sites": [["In", "1a", 0, 0, 0], ["In", "1a", 0.2208, 0.9073, 0.593], ["In", "1a", 0.5515, 0.6579, 0.019], ["U", "1a", 0.6814, 0.3639, 0.4571], ["Br", "1a", 0.058, 0.5841, 0.7637], ["Br", "1a", 0.3598, 0.9679, 0.2775], ["Br", "1a", 0.3648, 0.3494, 0.1254], ["Br", "1a", 0.5713, 0.6984, 0.5958], ["Br", "1a", 0.6074, 0.2827, 0.7481], ["Br", "1a", 0.9, 0.0957, 0.3849], ["Br", "1a", 0.9018, 0.5387, 0.2804]], "relaxed_in": "r²SCAN+U (U = 1 eV on uranium)", "starting_structure": "a calculated one from the Alexandria database"}, "values": {"refractive_index_at_long_wavelengths": 2.14, "electronic_permittivity": 4.58, "refractive_index_at_589_nm": 2.35, "refractive_index_at_589_nm_by_polarisation": {"at 37° from c": 2.25, "at 34° from b": 2.37, "at 39° from a": 2.44}, "birefringence_at_long_wavelengths": 0.087, "birefringence_at_589_nm": 0.183, "abbe_number": null, "onset_of_direct_absorption_at_1_per_μm_eV": 2.03, "onset_above_band_gap_eV": 0.08, "onset_of_direct_absorption_at_10_per_μm_eV": 3.45, "direct_absorption_at_589_nm_per_μm": 2.5, "efficiency_of_an_ideal_solar_cell_0.5_μm_thick_by_direct_absorption_percent": 20.3}, "ground_state": {"method": "r²SCAN+U", "program": "dft", "energy_above_hull_meV_per_atom": 70, "magnetic_order": "ferromagnetic", "kind_of_order_is_decided_in_this_method": false}, "notes_on_the_results": {"notes": ["Every transition is moved up by 0.96 eV, which makes the least direct gap 2.00 eV, as in HSE06. The band gap in HSE06 is 1.95 eV, and without phonons nothing is absorbed between the two.", "The transition across r²SCAN+U's least direct gap, at Γ, is weak: its Kane energy 2|p|²/m is 0.03 eV, as a mean over polarisations. The first transition at that point whose mean Kane energy is 1 eV or more lies 2.22 eV higher.", "Some polarisation reaches 1 per μm at 2.00 eV, and at 2.27 eV all of them do, a spread of 0.27 eV. The first polarisation lies at 20° from a and the last at 39° from c, 85° apart.", "Up to 9 eV, the mean ε₂, smoothed by 0.1 eV, has peaks of 0.96 at 2.6 eV, 1.4 at 3.6 eV and 5.8 at 6.4 eV.", "Light of 589 nm lies above the direct gap, so the index there is the real part of a complex one, which we haven't tested and which can change fast with the wavelength. The mean index rises by 0.0734 from 656 to 486 nm, for an Abbe number of 18.4, which doesn't count, since the crystal absorbs at or near those wavelengths.", "Sunlight (AM1.5G) offers 15.7 mA/cm² above the band gap of 1.95 eV, of which a film 500 nm thick on a mirror, with no reflection at its front, absorbs 13.4 by direct transitions. With only the radiative loss of a perfect absorber with that gap, a film's efficiency would be 20.3%.", "The remaining notes are on the crystal's structure and ground state.", "The crystal's relaxation moved far from the starting structure.", "The crystal's relaxation began in space group Cm with 11 atoms in the primitive cell, and didn't keep that symmetry.", "The magnetic order is undecided, since the lowest states are too close to rank with confidence. The spins lie 7.2 Å or more apart and hardly couple, so they would be paramagnetic at all but the lowest temperatures.", "The gap depends on the order: in r²SCAN+U and on the same k-points, another state, with opposed spins and no net moment, has a gap that is 0.10 eV wider."]}, "run_times": {"this_property": ["HSE06 single point with band energies, 2 runs (11 atoms, 3×3×3 k-mesh, bands at 8 k-points, spin-polarised): 6.3 to 26 min each on 16 vCPUs.", "PBEsol+U single point, 2 runs (11 atoms, 8 k-points, spin-polarised): 20 s to 2.6 min each on 4 vCPUs (Intel Xeon).", "PBEsol+U search for the lowest filling of the orbitals (11 atoms, 8 k-points, spin-polarised, light settings): 2.1 min on 4 vCPUs (Intel Xeon).", "r²SCAN+U single point with independent-particle optics, 2 runs (11 atoms, 120 k-points, spin-polarised): 4.0 min (1 k-point for the optics, 31 empty bands) and 28 min (79 empty bands, k·p interpolation between the k-points) on 16 vCPUs (Intel Xeon).", "Together these used 17 vCPU-hours."]}}